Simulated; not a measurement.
{"formula": "Sc6AgTe2", "space_group": "Pnma", "property": "relaxed structure and formation energy", "method": {"name": "r²SCAN", "program": "dft", "known_error": "On compounds other than oxides and halides in our tests, it missed measured formation enthalpies by 0.06 eV per atom and volumes by 1.6% on average. Its competing phases and elements may have used any of our builds. Put on one zero, their energies agreed within 0.13 meV per atom in nine of ten, but about one magnetic run in fifty ended in another state."}, "notes": ["A learned potential took the relaxation's first steps, and DFT finished it. No distortion of lower symmetry was looked for, except any that an order of spins or orbitals brings, so the crystal may be unstable against one.", "The values with spin–orbit coupling rest on a further run, with no atom moved and the spins started along c. All the others leave it out.", "The hull is built from a list of measured and predicted phases of these elements, in the same method. Most of those were relaxed by a learned potential and then loosely by DFT, which in a few left the potential's cell as it was.", "In our tests the cohesive energies of 22 transition metals missed by 0.4 eV per atom on average, and a compound carries its elements' errors in proportion.", "The states at the Fermi level are averaged over about 0.1 eV.", "A label such as Sc1 counts that element's sites, in the structure's order.", "The formation energy is relative to hcp Sc (ferromagnetic in r²SCAN, unlike the real metal; the moments lower that metal by about 40 meV per Sc atom), fcc Ag and trigonal Te.", "Our list of phases has no other structure of this formula, so none was compared."], "caution": "Some of these results are doubtful; see the notes after them.", "values": {"formation_energy_eV_per_atom": -0.675, "energy_above_hull_meV_per_atom": 6, "cohesive_energy_eV_per_atom": 4.18, "band_gap_eV": 0.0, "states_at_fermi_level_per_eV_per_atom": 0.83, "unenhanced_sommerfeld_coefficient_mJ_per_K2_per_mol_of_atoms": 1.97, "density_g_per_cm3": 4.95, "volume_Å3_per_atom": 23.57, "magnetic_order": "ferromagnetic", "kind_of_order_is_decided_in_this_method": false, "net_moment_μB_per_formula_unit": 0.78, "formation_energy_with_spin_orbit_eV_per_atom": -0.672, "band_gap_with_spin_orbit_eV": 0.0, "dimensions_of_bonding": 3, "is_polar": false, "nearest_neighbours_Å": {"Sc–Ag": 2.83, "Sc–Te": 2.92}, "neighbours": {"Sc1": "1 Te at 2.96 Å, 9 Sc at 3.06 to 3.48 Å and 1 Ag at 3.24 Å", "Sc2": "2 Ag at 2.83 Å, 1 Te at 2.99 Å and 8 Sc at 3.13 to 3.46 Å", "Sc3": "2 Ag at 2.83 Å, 3 Te (1 at 2.92 and 2 at 2.96 Å) and 3 Sc at 3.30 Å", "Sc4": "4 Te (1 at 2.93, 2 at 3.03 and 1 at 3.14 Å), 4 Sc (2 at 3.28 and 2 at 3.30 Å) and 1 Ag at 3.34 Å", "Sc5": "4 Te (2 at 2.96 and 2 at 2.98 Å) and 5 Sc (2 at 3.31, 2 at 3.32 and 1 at 3.48 Å)", "Sc6": "3 Ag (2 at 2.89 and 1 at 3.00 Å), 2 Te at 3.00 Å and 5 Sc (1 at 3.46, 2 at 3.48 and 2 at 3.50 Å)", "Ag": "9 Sc at 2.83 to 3.34 Å", "Te1": "7 Sc at 2.92 to 3.00 Å", "Te2": "8 Sc at 2.96 to 3.14 Å"}, "shortest_distances_of_other_pairs_Å": {"Ag–Ag": 3.87}, "lowest_mixture_of_other_formulas": [{"formula": "Sc2Te", "space_group": "Pnma", "share_of_atoms": 0.667, "formation_energy_eV_per_atom": -0.924, "structure_is_from": "the Materials Project"}, {"formula": "Sc2Ag", "space_group": "Fd-3m", "share_of_atoms": 0.333, "formation_energy_eV_per_atom": -0.195, "structure_is_from": "Alexandria"}], "energy_above_that_mixture_meV_per_atom": 6}, "measured": ["Measured at an unlisted temperature: a = 20.094 Å, b = 3.913 Å and c = 10.688 Å (Chen and Corbett, Inorganic Chemistry, 2002; COD 4331402). The relaxed volume is 1.0% larger. In the measured cell, the relaxed fractional coordinates put every atom within 0.16 Å of its measured place. One Sc atom's 2 nearest Ag in the measured crystal lie at a mean of 2.92 Å, and in the relaxed one the same atoms lie at a mean of 2.83 Å. Either the calculation or the measurement may be at fault, since published coordinates are often much less sure than the cell.", "Measured: volume 23.34 Å³/atom (diffraction)."], "structure": {"cell": {"a": 20.354, "b": 3.868, "c": 10.778}, "sites": [["Sc", "4c", 0.0073, 0.25, 0.109], ["Sc", "4c", 0.1073, 0.25, 0.8196], ["Sc", "4c", 0.1625, 0.25, 0.5313], ["Sc", "4c", 0.2688, 0.25, 0.2433], ["Sc", "4c", 0.3628, 0.25, 0.5633], ["Sc", "4c", 0.4723, 0.25, 0.875], ["Ag", "4c", 0.4227, 0.25, 0.1367], ["Te", "4c", 0.1255, 0.25, 0.2695], ["Te", "4c", 0.234, 0.25, 0.9595]], "relaxed_in": "r²SCAN", "before_relaxation": {"source": "a measured one from the Crystallography Open Database", "space_group": "Pnma", "cell": {"a": 20.094, "b": 3.913, "c": 10.688}, "sites": [["Sc", "4c", 0.009, 0.25, 0.1081], ["Sc", "4c", 0.1074, 0.25, 0.8345], ["Sc", "4c", 0.1612, 0.25, 0.5351], ["Sc", "4c", 0.2714, 0.25, 0.2494], ["Sc", "4c", 0.3615, 0.25, 0.5679], ["Sc", "4c", 0.4694, 0.25, 0.8782], ["Ag", "4c", 0.4258, 0.25, 0.1419], ["Te", "4c", 0.1262, 0.25, 0.2744], ["Te", "4c", 0.2365, 0.25, 0.9667]]}}, "notes_on_the_results": {"notes": ["Through its 1 to 4 Te, each Sc shares a face with 0 to 1 Sc, edges with 0 to 7 Sc, and corners with 6 to 18 Sc (Sc–Te–Sc 65 to 143°). That count leaves out Ag.", "The relaxed crystal is itself among the listed phases, one from the Materials Project, and the Materials Project or the COD lists a sample in its space group.", "The magnetic order is undecided, since the lowest states are too close to rank with confidence. DFT often gives a metal weak moments that the real one lacks, so this one's may not be real.", "Its states at the Fermi level have no value with spin–orbit coupling, since the ground state and the further runs with it and without it don't all have the same net moment, which may or may not be the coupling's doing."]}, "run_times": {"relaxation_and_ground_state": ["The learned potential PET-MAD, first guess at the structure, which DFT may not use (36 atoms): 21 s on 4 vCPUs (AMD EPYC).", "r²SCAN single point, 13 runs: from 25 s (36 atoms, 54 k-points, light settings) to 10 min (72 atoms, 30 k-points, spin-polarised, light settings) on 16 vCPUs (AMD EPYC), summing to 28 min.", "r²SCAN relaxation (36 atoms, 48 k-points, spin-polarised, 5 steps): 2.9 min on 16 vCPUs (AMD EPYC).", "r²SCAN single point, 2 runs (36 atoms, 54 k-points, spin-polarised, light settings): 9.2 to 10 min each on 16 vCPUs (AMD EPYC).", "r²SCAN single point with band energies (36 atoms, 112 k-points, bands at 90 k-points, spin-polarised): 5.8 min on 16 vCPUs (AMD EPYC).", "r²SCAN single point with density of states, 2 runs (36 atoms, 24 k-points, 192-point k-mesh for the density of states, spin-polarised): 1.9 to 3.0 min each on 16 vCPUs (AMD EPYC).", "r²SCAN+SOC single point with density of states (36 atoms, 24 k-points, 192-point k-mesh for the density of states): 48 min on 16 vCPUs (AMD EPYC).", "Together these used 29 vCPU-hours."]}}